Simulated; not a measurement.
{"formula": "CsVSe2S", "space_group": "P-1", "property": "relaxed structure and formation energy", "method": {"name": "r²SCAN+rVV10", "program": "dft"}, "notes": ["The hull is built from a list of measured and predicted phases of these elements, in the same method. Most of those were relaxed by a learned potential and then loosely by DFT, which in a few left the potential's cell as it was.", "In our tests the cohesive energies of 22 transition metals missed by 0.4 eV per atom on average, and a compound carries its elements' errors in proportion.", "A label such as Se1 counts that element's sites, in the structure's order.", "The formation energy is relative to bcc Cs, bcc V, trigonal Se and orthorhombic S₈.", "Our list of phases has no other structure of this formula, so none was compared.", "Its gap is called direct or indirect in the zone of the magnetic cell, which is twice as large as the crystal's primitive cell and folds its bands.", "Without a U, the gap in r²SCAN+rVV10 of a compound with moments on an open d shell can be several times too narrow.", "r²SCAN+rVV10 can choose the wrong magnetic order, or give one to a crystal that really has none."], "structure": {"cell": {"a": 6.032, "b": 7.453, "c": 8.091, "alpha": 120.45, "beta": 96.03, "gamma": 106.57}, "sites": [["Cs", "2i", 0.2634, 0.2986, 0.1244], ["V", "2i", 0.2175, 0.9395, 0.5022], ["Se", "2i", 0.1894, 0.6709, 0.5983], ["Se", "2i", 0.3699, 0.8861, 0.2346], ["S", "2i", 0.1829, 0.2675, 0.6791]], "relaxed_in": "r²SCAN+rVV10", "before_relaxation": {"source": "a guess, made by putting other elements into another crystal's structure, and relaxing or resizing it with learned potentials", "space_group": "P-1", "cell": {"a": 6.109, "b": 7.495, "c": 8.198, "alpha": 112.5, "beta": 100.34, "gamma": 107.41}, "sites": [["Cs", "2i", 0.2435, 0.3323, 0.1476], ["V", "2i", 0.2084, 0.9348, 0.4978], ["Se", "2i", 0.1922, 0.6572, 0.5903], ["Se", "2i", 0.3643, 0.917, 0.2553], ["S", "2i", 0.1922, 0.24, 0.6758]]}}, "values": {"formation_energy_eV_per_atom": -1.124, "energy_above_hull_meV_per_atom": 4, "cohesive_energy_eV_per_atom": 3.96, "band_gap_eV": 0.47, "gap_is_direct": false, "least_direct_gap_eV": 0.59, "density_g_per_cm3": 4.33, "volume_Å3_per_atom": 28.65, "magnetic_order": "antiferromagnetic", "kind_of_order_is_decided_in_this_method": true, "net_moment_μB_per_formula_unit": 0.0, "dimensions_of_bonding": 3, "is_polar": false, "nearest_neighbours_Å": {"V–S": 2.21, "V–Se": 2.33, "Se–Se": 2.46, "Cs–S": 3.41}, "neighbours": {"Cs": "2 S at 3.41 and 3.46 Å, 8 Se at 3.59 to 4.29 Å, 1 Cs at 3.93 Å and 2 V at 4.27 and 4.29 Å", "V": "2 S at 2.21 and 2.28 Å, 3 Se (1 at 2.33, 1 at 2.46 and 1 at 2.58 Å) and 2 V at 3.01 and 3.28 Å", "Se1": "1 Se at 2.46 Å, 1 V at 2.46 Å (Se–Se–V 113°) and 4 Cs (3 at 3.59 to 3.70 and 1 at 4.29 Å)", "Se2": "2 V at 2.33 and 2.58 Å (83° apart) and 4 Cs at 3.78 to 3.94 Å", "S": "2 V at 2.21 and 2.28 Å (84° apart) and 2 Cs at 3.41 and 3.46 Å"}, "lowest_mixture_of_other_formulas": [{"formula": "Cs3VSe4", "space_group": "Pnma", "share_of_atoms": 0.4, "formation_energy_eV_per_atom": -1.328, "structure_is_from": "Alexandria"}, {"formula": "V3S4", "space_group": "C2/m", "share_of_atoms": 0.35, "formation_energy_eV_per_atom": -1.323, "structure_is_from": "the Materials Project"}, {"formula": "CsSe4", "space_group": "Pbcm", "share_of_atoms": 0.25, "formation_energy_eV_per_atom": -0.534, "structure_is_from": "the Materials Project"}], "energy_above_that_mixture_meV_per_atom": 4}, "notes_on_the_results": {"notes": ["DFT reaches this structure both by itself and after a learned potential has taken the relaxation's first steps. No distortion of lower symmetry was looked for, except any that an order of spins or orbitals brings, so the crystal may be unstable against one.", "Through its 3 Se and 2 S, V shares edges with 2 V. That count leaves out Cs."], "on_the_method": {"known_error": "On compounds with a large volume per atom in our tests, it missed measured formation enthalpies by 0.06 eV per atom and volumes by 1.7% on average. Its competing phases and elements may have used any of our builds. Put on one zero, their energies agreed within 0.13 meV per atom in nine of ten, but about one magnetic run in fifty ended in another state."}}, "run_times": {"relaxation_and_ground_state": ["The learned potential PET-OMat, first guess at the structure, which DFT may not use (10 atoms): 8 s on 4 vCPUs (AMD EPYC).", "r²SCAN+rVV10 single point, 34 runs (spin-polarised): from 4 s (10 atoms, 48 k-points, light settings) to 38 s (10 atoms, 192 k-points) on 16 vCPUs, summing to 9.2 min.", "r²SCAN+rVV10 single point (10 atoms, 48 k-points, light settings): 12 s on 4 vCPUs (Intel Xeon).", "r²SCAN+rVV10 relaxation, 4 runs (10 atoms, spin-polarised): from 7 s (72 k-points, 2 steps) to 18 s (72 k-points, 8 steps) on 16 vCPUs, summing to 48 s.", "r²SCAN+rVV10 single point with band energies, 3 runs (20 atoms, 90 k-points, spin-polarised): from 40 s (bands at 15 k-points) to 83 s (bands at 156 k-points) on 16 vCPUs (Intel Xeon), summing to 2.7 min.", "Together these used 3.4 vCPU-hours."]}}